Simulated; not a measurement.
{"formula": "HgCdTe2", "space_group": "I-42d", "property": "lattice thermal conductivity", "of": {"temperature_K": 600}, "method": {"name": "the phonons' Boltzmann equation with three-phonon, four-phonon and isotope scattering, and wave-like tunnelling between branches, on forces from r²SCAN+rVV10", "program": "The DFT code, phono3py 4.13 and FourPhonon 1.3, with our own scripts for the force constants", "known_error": "In our tests near 300 K, some in PBEsol, crystals that were too anharmonic for this method or had imaginary modes came out at 0.3 to 4 times the measured value."}, "notes": ["Hg and Cd are ordered here on sites with like surroundings, over which a real sample may mix them at random. The conductivity is the ordered model's. Scattering by disorder is left out, so the disordered alloy's may be several times lower, above all where it mixes unlike masses.", "Wavevectors q are in the reciprocal axes of the conventional cell.", "The values leave out spin–orbit coupling.", "The remaining notes are on the crystal's structure and ground state.", "The ground state's two gaps alone don't show whether spin–orbit coupling has inverted the bands.", "With spin–orbit coupling a gap in r²SCAN+rVV10 is usually too narrow, unless the bands are inverted, so it needn't be nearer the real one than the gap without."], "caution": "Some of these results are doubtful; see the notes after them.", "values": {"conductivity_W_per_m_K": null}, "structure": {"cell": {"a": 6.517, "c": 13.057}, "sites": [["Hg", "4a", 0, 0, 0], ["Cd", "4b", 0, 0, 0.5], ["Te", "8d", 0.251, 0.25, 0.125]], "relaxed_in": "r²SCAN+rVV10", "starting_structure": "a calculated one from the Open Quantum Materials Database"}, "ground_state": {"method": "r²SCAN+rVV10", "program": "dft", "energy_above_hull_meV_per_atom": 5, "magnetic_order": "none"}, "notes_on_the_results": {"notes": ["The conductivity isn't settled, since in displacements as large as thermal motion's at 600 K the cubic forces are 36.9% of the harmonic ones, and we trust force constants of the lattice at rest only up to 30%. The fitted force constants give no imaginary phonon.", "Its phonons' widths are on average 16.6% of their frequencies, counting none as over 100%, where we trust this perturbation theory only up to 8%. Without four-phonon scattering, whose calculated rates are unsure once they are so high, the mean width would be 6.9%. The solution itself came to 0.35 W/(m K), as a mean over directions. That and the figures below may be far off, and count as no values. In our tests, crystals that were too anharmonic mostly came out at 0.4 to 0.9 times their measured conductivities, but CuI at 4 times. The force constants were fitted to the forces in 140 randomly displaced supercells, with Born charges found by perturbation theory with r²SCAN.", "By direction, the solution came to 0.35 W/(m K) in the plane of a and b, and 0.35 along c.", "The heat capacity is 1.19 MJ/(m³ K). In displacements as large as classical thermal motion's, the cubic forces are 37% of the harmonic ones. The strongest bonds set that figure, which says little of a loosely held atom. Over all the modes, most of which carry little heat, the phonons' widths are on average 16.6% of their frequencies, and would be 6.9% without four-phonon scattering. Four-phonon collisions make 48% of the scattering of those that carry the heat.", "Half of the heat is carried by phonons below 17 cm⁻¹, and nine tenths below 75, in a spectrum that reaches 159 and whose widest gap runs from 108 to 122. Half is carried by free paths of over 4.0 nm, in modes that hold 0.78% of the heat capacity. Half is carried by phonons that are faster than 1.4 km/s, and half by those that live longer than 3.7 ps. These medians follow whichever modes still carry the heat, so more scattering can raise them.", "By frequency, in steps of 10 cm⁻¹ from zero, the shares of the heat are 30, 23, 6, 5, 5, 11, 7, 4 and 5%, with 4% above 90. By branch, counted from the lowest at each wavevector, the first 6 carry 32, 20, 3, 2, 2 and 2%, and the other 18 together 39%.", "These are the 8 modes with the largest shares of the heat on this mesh of 1,210 wavevectors, each with its number of equivalent wavevectors, its frequency, speed and lifetime, and their joint share: branch 1 at q = (1/11, 0, 0), ×4, 7 cm⁻¹, 1.4 km/s, 110 ps, 8.8%; branch 2 at q = (1/11, 0, 0), ×4, 7 cm⁻¹, 1.5 km/s, 58 ps, 5.1%; branch 2 at q = (1/11, 0, 1/5), ×8, 12 cm⁻¹, 1.6 km/s, 18 ps, 3.4%; branch 1 at q = (1/11, 0, 1/5), ×8, 7 cm⁻¹, 0.99 km/s, 44 ps, 3.3%; branch 2 at q = (0, 0, 1/5), ×2, 8 cm⁻¹, 1.5 km/s, 63 ps, 3.2%; branch 1 at q = (0, 0, 1/5), ×2, 8 cm⁻¹, 1.5 km/s, 63 ps, 3.2%; branch 1 at q = (2/11, 1/11, 1/5), ×16, 14 cm⁻¹, 1.3 km/s, 14 ps, 2.5%; branch 1 at q = (1/11, 1/11, 0), ×4, 7 cm⁻¹, 0.98 km/s, 67 ps, 2.3%. The modes nearest Γ also stand for the longer waves that the mesh misses, so their shares, and those of the lowest frequencies, depend on the mesh. The four-phonon rates are sampled at random, so the lifetime and share of a mode that is scattered mostly that way can be far off.", "It would be 134% higher without four-phonon scattering, the same with one isotope of each element, and the same by relaxation times, which treat every collision as resisting the flow. The rise without four-phonon scattering is more than those collisions' share suggests, partly since it rests on modes with little other scattering, which are sampled coarsely. Tunnelling between modes gives 39% of it, or 0.13 W/(m K), which is left out of the shares of the heat above. Our own correction for the longest sound waves, which phono3py's mesh samples poorly, gives 9% of the conductivity. In grains of 100 nm, whose walls scatter every phonon, it is 0.30 W/(m K), or 86% as much. Of the heat in those grains, tunnelling aside, half is carried below 30 cm⁻¹ and nine tenths below 81, and the lowest three branches carry 44%. Tunnelling isn't calculated again for the mean values without four-phonon scattering, with one isotope of each element and in grains, but is held at 0.13 W/(m K).", "By the fitted force constants, the lowest optical mode at Γ is 18 cm⁻¹, moving the atoms mostly perpendicular to c, with 63% of its kinetic energy on Hg, 25% on Te and 12% on Cd; and the lowest mode of the waves that double the cell, at the zone-boundary point q = (0, 0, 1), is 15 cm⁻¹, moving the atoms mostly perpendicular to c, with 75% of its kinetic energy on Hg and 23% on Te. Under 40 cm⁻¹ the fit can be off by tens of cm⁻¹, and can hide a weak instability.", "At 600 K its phonons are strongly damped. Heat then also shifts their frequencies, which is left out, and can change the value by a third or more.", "A separate calculation of its harmonic spectrum, by frozen waves, found no imaginary mode at its own wavevectors.", "The remaining notes are on the crystal's structure and ground state.", "In r²SCAN+rVV10, a gap as narrow as this crystal's is often half the real one, or less."]}, "run_times": {"this_property": ["Drawing of randomly displaced supercells: 1 s on 4 vCPUs (Intel Xeon).", "r²SCAN+rVV10 single point, 144 runs: from 13 s (24 atoms, 16 k-points) to 1.8 min (24 atoms, 75 k-points) on 16 vCPUs, summing to 66 min.", "r²SCAN DFPT permittivity and Born charges with their ground state (8 atoms, 147 k-points, further k-points of its own for the field's response): 61 s on 16 vCPUs (AMD EPYC).", "phono3py and FourPhonon, phonon Boltzmann transport with three-phonon scattering and randomly sampled four-phonon processes, after a fit of force constants to given forces (8 atoms, 1,210 three-phonon q-points): 2.6 min on 16 vCPUs (Intel Xeon).", "Together these used 19 vCPU-hours."]}}